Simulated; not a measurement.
{"series": "A radical breaks one of a surface atom's bonds (the etchant: Cl; the surface: Si(100)-(2×1), with one Cl on each dimer atom; the site: 1; the atom's end groups: Cl; the atom's bonds to the solid: 3; the atom that the radical attacks: the reacting one; the O atoms in its back bonds: 1; the kind of bond: one to the solid)", "what_changes": "the bond", "about": "These values are gathered from the members' own records, and the series may have further members that aren't given here. A pair of members is compared in the methods that have both. The methods disagree on it if two put it in opposite orders, each by more than any stated margin, and it's otherwise too close to tell if one is within that margin. Signs are counted likewise. A percentage is null where the mean size is within the margin. Agreement between methods doesn't show that they're right.", "quantities": [{"quantity": "the reaction energy, in eV", "methods_and_checks": [{"for": ["to *Si (a back bond)"], "about": "Plane-wave PAW DFT on slabs in the DFT code, with no zero-point terms. A learned potential proposed the structures, r²SCAN+rVV10 converged them, and any other method is a single point on those. For five abstractions of H from silanes and germane by H or Br atoms in the gas, whose measured activation energies are 0.03 to 0.22 eV, r²SCAN+rVV10 and HSE06-D3(BJ) gave no barrier, and CCSD(T) on r²SCAN+rVV10's paths was 67% too low, so all missed our mark. The highest step of one atom's removal didn't predict the measured activation energies of eight whole etches of Si and SiO₂, and missed our mark. Three of those, all by halogens or their atoms, had a stage for which no path to a stable product was found, and the other five were off by 0.8 eV on average (about 80%). RPBE has no dispersion term, so can put a state that dispersion binds, as it does a large adsorbed molecule, far too high. The methods' agreement is therefore also counted without it. A value “on a cluster” is a hybrid's on the slab, corrected to the named method on a cluster that is cut from it, and so isn't independent of that hybrid's."}, {"for": ["to *SiCl (a dimer bond)"], "about": "Plane-wave PAW DFT on slabs in the DFT code, with no zero-point terms. A learned potential proposed the structures, r²SCAN+rVV10 converged them, and any other method is a single point on those. For five abstractions of H from silanes and germane by H or Br atoms in the gas, whose measured activation energies are 0.03 to 0.22 eV, r²SCAN+rVV10 and HSE06-D3(BJ) gave no barrier, and CCSD(T) on r²SCAN+rVV10's paths was 67% too low, so all missed our mark. The highest step of one atom's removal didn't predict the measured activation energies of eight whole etches of Si and SiO₂, and missed our mark. Three of those, all by halogens or their atoms, had a stage for which no path to a stable product was found, and the other five were off by 0.8 eV on average (about 80%). RPBE has no dispersion term, so can put a state that dispersion binds, as it does a large adsorbed molecule, far too high. The methods' agreement is therefore also counted without it."}], "members": [{"member": "to *Si (a back bond)", "note": "Its own record lists a doubt. A search for the etchant's first reaction there has a record of its own.", "r²SCAN+rVV10": -2.1, "CCSD(T) on a cluster": -1.89, "HSE06-D3(BJ)": -2.01, "rev-vdW-DF2": -2.02, "RPBE": -1.33, "ωB97M-V on a cluster": -2.04}, {"member": "to *SiCl (a dimer bond)", "note": "Its own record lists a doubt. A search for the etchant's first reaction there has a record of its own. One of its states has partly filled levels, and so no true spin state. It's to the lowest product found. The first search's product gives -1.58 eV in r²SCAN+rVV10.", "r²SCAN+rVV10": -1.99, "HSE06-D3(BJ)": -1.95, "rev-vdW-DF2": -1.89, "RPBE": -1.08}], "agreement": {"margin": 0.03, "all methods but CCSD(T) on a cluster and RPBE and ωB97M-V on a cluster": {"on_each_member's_sign": {"agree": 2, "disagree": 0}, "on_each_pair's_order": {"agree": 1, "disagree": 0}}, "all methods": {"on_each_member's_sign": {"agree": 2, "disagree": 0}, "on_each_pair's_order": {"agree": 1, "disagree": 0}}, "HSE06-D3(BJ) against r²SCAN+rVV10": {"on_each_member's_sign": {"agree": 2, "disagree": 0}, "on_each_pair's_order": {"agree": 1, "disagree": 0}, "mean_difference": 0.065, "mean_absolute_difference_as_percent_of_the_mean_size": 3.2, "mean_absolute_difference_in_changes_between_members_as_percent_of_their_mean_size": 45.5}, "rev-vdW-DF2 against r²SCAN+rVV10": {"on_each_member's_sign": {"agree": 2, "disagree": 0}, "on_each_pair's_order": {"agree": 1, "disagree": 0}, "mean_difference": 0.09, "mean_absolute_difference_as_percent_of_the_mean_size": 4.4, "mean_absolute_difference_in_changes_between_members_as_percent_of_their_mean_size": 18.2}, "RPBE against r²SCAN+rVV10": {"on_each_member's_sign": {"agree": 2, "disagree": 0}, "on_each_pair's_order": {"agree": 1, "disagree": 0}, "mean_difference": 0.84, "mean_absolute_difference_as_percent_of_the_mean_size": 41.1, "mean_absolute_difference_in_changes_between_members_as_percent_of_their_mean_size": 127.3}}}]}